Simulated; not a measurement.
{"material": "perovskite CaTiO₃ with 1 Ga for Ti and 1 interstitial H in 8 formula units, in the lowest arrangement found, stress-free", "wanted": "its permittivity, soft modes and gap, as a capacitor's dielectric", "series": ["perovskite ATiO₃ with 1 Ga for Ti and 1 interstitial H in 8 formula units, in the lowest arrangement found, stress-free: A changes", "perovskite CaTiO₃ with 1 M for Ti and 1 interstitial H in 8 formula units, in the lowest arrangement found, stress-free: M changes", "perovskite CaTiO₃ with 1 Ga for Ti in 8 formula units, made neutral, in the lowest arrangement found, stress-free: what makes it neutral changes"], "method": "Plane-wave PAW DFT in VASP 6.6.1 (a patched build, r10), at 0 K and without spin, in a neutral periodic cell, Ca₈Ti₇GaHO₂₄. It has a cutoff of 600 eV, mostly the GW potentials, a correction for Pulay stress, and 8 k-points, moved a quarter of a step off Γ. The learned potential PET-MAD relaxed all 4 distinct arrangements of the added and missing atoms. It then searched for distortions from 37 shaken starts, and PBEsol relaxed its lowest 3 minima and went on from the lowest. Each functional relaxed the atoms and the lattice itself, and went on downhill wherever a vibration at Γ was unstable, alone or with a strain, whose stiffness was taken from the learned potential. So only distortions with this cell's period were tried. Force constants are by central differences: along all 120 directions in PBEsol, and along the soft and polar ones (20 in r²SCAN+rVV10 and 23 in the LDA) in the others, with PBEsol's between the rest. Optical permittivities and Born charges are by perturbation theory, which VASP doesn't have for meta-GGAs. So each permittivity that is labelled r²SCAN+rVV10 has that functional's structure and forces, but PBEsol's optical part and Born charges on that structure. For fields of 1 MV/cm, the atoms are relaxed at fixed strain under the field's forces on their zero-field Born charges, with the symmetry that the field leaves. Gaps are on a finer mesh through Γ. A hybrid's is for the r²SCAN+rVV10 structure, as PBEsol's gap there plus the hybrid's change from it on a coarse mesh. The dielectric-dependent hybrid is PBE0 with its share of exact exchange set to 1 over PBEsol's mean optical permittivity there. In r²SCAN+rVV10 the force on an atom of Ga has a numerical ripple as it crosses the real-space grid. That was measured by sliding the whole crystal rigidly, at one k-point, and taken off the force constants, though some of it remains in the structure and in the values in a field. ", "definitions": "Permittivities are relative and at fixed strain, for one domain with classical ions at 0 K, and have no part from moving walls, hopping defects or carriers. a, b and c are the conventional axes of the ideal perovskite structure, as this cell deforms them. Where it shears them, values along a, b and c are along the three perpendicular directions that lie nearest to them. A mean is a third of the trace. A numerical range is for every force constant being 0.1 eV/Å² stiffer or softer, and a permittivity is given as over a value where a direction that carries a dipole is too flat to resolve. The permittivity between two fields is the change in electric displacement over the change in field, each applied to the relaxed cell. An axis's soft mode is the lowest transverse vibration that gives at least a tenth of the ions' permittivity along it, or else the one that gives most. Where several give about a tenth, a slight change in the forces can change which that is. A negative frequency is an imaginary one. A polar distortion is one that allows a polarisation which the ions on their ideal sites wouldn't, and may be only a dopant's off-centring. Shifts are from the nearest ideal sites, less the anions' mean shift. Their polarisation has no part from the electrons, and includes that of the atoms that move around a dopant or vacancy, which isn't ferroelectricity. Space groups hold within 0.012 Å, and coordinations are Hoppe's effective ones. A cell's framework is the bonds of the cations on Ti's sites, up to 1.3 times each one's mean length. The cell counts as its phase while it keeps most of the ideal framework's bonds, gains few others, and keeps roughly its shape, so it may be tilted, distorted, or rebuilt around a dopant.", "known_errors": ["Against measurements, where the first method is judged by marks that were set beforehand. In these checks alone, a cell with any polar distortion counts as having a 1/ε of 0, since none of the measured crystals is ferroelectric.", "1/ε of titanates and KTaO₃ at room temperature, in r²SCAN+rVV10, PBEsol and the LDA: 5 values are off by a mean 46%, 61% and 32%, or with signs −43%, −61% and −12% (mark 20%). That misses. Scored again afterwards, with each polar cell's own permittivity: 5 values are off by a mean 36%, 42% and 32%, or with signs −33%, −41% and −12%.", "1/ε of rutile, titanates and BaZrO₃ under 50 K, in r²SCAN+rVV10, PBEsol and the LDA: 6 values are off by a mean 32%, 49% and 31%, or with signs −27%, −49% and −2.7% (mark 20%). That misses.", "1/ε between undoped oxides or their axes, in r²SCAN+rVV10, PBEsol and the LDA: 20 changes are off by 23%, 24% and 26% of their mean size (mark 50%); the sign is right in 20, 20 and 20 of 20 (mark 80%). That passes. Scored again afterwards, with each polar cell's own permittivity: 20 changes are off by 24%, 26% and 26% of their mean size; the sign is right in 20, 19 and 20 of 20.", "1/ε with doping or alloying, in rutile, perovskites and MgO, where Al in rutile has only a sign, in r²SCAN+rVV10, PBEsol and the LDA: 7 changes are off by 132%, 122% and 136% of their mean size (mark 50%); the sign is right in 8, 5 and 7 of 10 (mark 80%). That misses. Scored again afterwards, with each polar cell's own permittivity: 7 changes are off by 62%, 72% and 63% of their mean size; the sign is right in 8, 6 and 7 of 10.", "Whether a crystal, alloy or strained film is ferroelectric when cold, in r²SCAN+rVV10, PBEsol and the LDA: it's right in 17, 15 and 17 of 19 (mark 80%). That passes.", "SrTiO₃'s permittivity between ±1 MV/cm at room temperature, from a fit that is probably extrapolated, and which of two directions in rutile a field lowers more, in r²SCAN+rVV10, PBEsol and the LDA: 1 value is off by 39%, 54% and 17%, or with signs 39%, 54% and 17% (mark 30%); the sign is right in 1, 1 and 1 of 1 (mark 100%). That misses.", "Undoped oxides' soft modes at room temperature, in r²SCAN+rVV10, PBEsol and the LDA: 11 values are off by a mean 17%, 27% and 15%, or with signs −14%, −27% and −9% (mark 15%). That misses.", "Undoped oxides' lattice constants at room temperature, in r²SCAN+rVV10, PBEsol and the LDA: 12 values are off by a mean 0.2%, 0.3% and 1.2%, or with signs −0.2%, −0.3% and −1.2% (mark 0.5%). That passes.", "Undoped oxides' optical permittivity, which for the first method is PBEsol's on its structure, in r²SCAN+rVV10, PBEsol and the LDA: 7 values are off by a mean 15%, 16% and 15%, or with signs 15%, 16% and 15% (mark 10%). That misses.", "Undoped oxides' gaps, mostly optical ones, in HSE06, the dielectric-dependent hybrid, r²SCAN+rVV10, PBEsol and the LDA: 18 values are off by a mean 8%, 6%, 29%, 42% and 40%, or with signs −2.6%, 3.0%, −29%, −42% and −40% (mark 10%); 11 changes are off by 38%, 20%, 38%, 48% and 43% of their mean size (mark 50%); the sign is right in 10, 11, 10, 9 and 10 of 11 (mark 80%). That passes.", "Undoped CaTiO₃'s permittivity in r²SCAN+rVV10 is about 290 to 590 along its axes, against a measured 170 at room temperature (quoted by Železný and others).", "A ferroelectric cell's permittivity is that of one frozen domain. So a dopant or strain that makes it more polar can lower it here, and yet raise it at room temperature, by bringing the Curie point nearer. No such permittivity has a check against measurements.", "A finer k-mesh moved a soft mode's force constant by up to 0.1 eV/Å² in rutile, anatase and SrTiO₃, which is about 3% of a permittivity of 100, and 30% of one of 1,000. Equivalent axes can differ by as much. Four cases were repeated whole on finer meshes, which moved their gaps by under 1%.", "In the first 63 repeats in Quantum ESPRESSO, with other potentials, PBEsol's 1/ε differed by a median 3%. Soft crystals differed more: KTaO₃'s permittivity was about 330 here and 2,500 there, and BaO's 109 and 75.", "A doped cell is one arrangement, and not an average over them. So the arrangement, and the cell's shape, can decide the sign of a change, and of a trend with the share.", "The learned potential slightly favours polar forms. Of the first 135 cells that were searched again from another seed, two ended lower, by 1 and 4 meV per formula unit. "], "doubts": ["Some of these results are doubtful; see the notes after them."], "static_permittivity_along_a_b_c": {"r²SCAN+rVV10": [208, 144, 93.0], "PBEsol": [272, 167, 99.0], "LDA": [133, 102, 74.1]}, "mean_static_permittivity": {"r²SCAN+rVV10": 149, "PBEsol": 179, "LDA": 103}, "optical_permittivity_along_a_b_c": {"PBEsol on the r²SCAN+rVV10 structure": [5.76, 5.85, 5.81], "PBEsol": [5.74, 5.83, 5.79], "LDA": [5.81, 5.9, 5.85]}, "along a (the most polarisable axis in PBEsol)": {"static_permittivity's_numerical_range": {"r²SCAN+rVV10": [188, 235], "PBEsol": [231, 334], "LDA": [125, 143]}, "permittivity_between_fields_of_±1_MV_per_cm": {"r²SCAN+rVV10": 151, "PBEsol": 168, "LDA": 117}, "polarisation_gained_in_each_field_uC_per_cm2": {"r²SCAN+rVV10": [9.8, 16.8], "PBEsol": [9.67, 19.89], "LDA": [9.01, 11.56]}, "energy_stored_in_each_field_J_per_cm3": {"r²SCAN+rVV10": [4.01, 6.68], "PBEsol": [3.84, 7.31], "LDA": [4.06, 5.42]}}, "soft_mode_along_a_b_c_per_cm": {"r²SCAN+rVV10": [72, 84, 107], "PBEsol": [57, 75, 103], "LDA": [97, 129, 129]}, "its_share_of_the_ions'_permittivity": {"r²SCAN+rVV10": [0.56, 0.23, 0.17], "PBEsol": [0.67, 0.32, 0.27], "LDA": [0.16, 0.15, 0.17]}, "the_cell's_lowest_and_highest_optical_vibration_per_cm": {"PBEsol": [57, 3285]}, "gap_eV": {"r²SCAN+rVV10": 2.83, "PBEsol": 2.46, "LDA": 2.43, "HSE06": 3.98, "dielectric-dependent hybrid": 4.01}, "dielectric-dependent_hybrid's_share_of_exact_exchange": 0.172, "space_group": {"r²SCAN+rVV10": "P1, with a polar distortion", "PBEsol": "P1, with a polar distortion", "LDA": "P1, with a polar distortion"}, "a_b_c_A": {"r²SCAN+rVV10": [3.827, 3.816, 3.809], "PBEsol": [3.822, 3.814, 3.806], "LDA": [3.78, 3.776, 3.768]}, "angles_deg": {"r²SCAN+rVV10": [88.7, 90.0, 90.0], "PBEsol": [88.6, 90.0, 90.0], "LDA": [88.4, 90.0, 90.0]}, "volume_per_formula_unit_A3": {"r²SCAN+rVV10": 55.61, "PBEsol": 55.46, "LDA": 53.77}, "mean_polar_shift_of_Ti_along_a_b_c_A": {"r²SCAN+rVV10": [0.044, 0.023, 0.013], "PBEsol": [0.051, 0.026, 0.014], "LDA": [0.033, 0.019, 0.015]}, "polarisation_of_the_ions'_shifts_by_formal_charges_uC_per_cm2": {"r²SCAN+rVV10": 5.1, "PBEsol": 6.1, "LDA": 4.2}, "mean_angle_at_the_anions_that_join_octahedra_deg": {"r²SCAN+rVV10": 153.4, "PBEsol": 152.8, "LDA": 152.2}, "what_explains_them_in_r²SCAN+rVV10": {"by_element": {"Ca": {"mean_bond_A": 2.455, "shortest_bond_A": 2.308, "coordination": 7.6, "largest_shift_A": 0.37, "mean_PBEsol_born_charge_along_a_b_c_e": [2.44, 2.44, 2.45]}, "Ti": {"mean_bond_A": 1.951, "shortest_bond_A": 1.812, "coordination": 5.9, "largest_shift_A": 0.2, "mean_PBEsol_born_charge_along_a_b_c_e": [6.5, 6.61, 6.5]}, "Ga": {"mean_bond_A": 1.975, "shortest_bond_A": 1.912, "coordination": 5.9, "largest_shift_A": 0.1, "mean_PBEsol_born_charge_along_a_b_c_e": [3.69, 4.21, 4.16]}, "O": {"largest_shift_A": 0.53, "mean_PBEsol_born_charge_along_a_b_c_e": [-2.89, -2.93, -2.92]}, "H": {"mean_bond_A": 0.974, "shortest_bond_A": 0.974, "coordination": 1.0, "largest_shift_A": 0.56, "mean_PBEsol_born_charge_along_a_b_c_e": [0.8, 0.35, 0.87]}}, "framework's_bonds": {"ideal": 48, "lost": 0, "new": 0}, "valence_edge": {"over_the_mean_potential_at_the_oxygen_cores_eV": 121.93, "elements'_shares": {"O": 0.93}}, "conduction_edge": {"over_the_mean_potential_at_the_oxygen_cores_eV": 124.77, "elements'_shares": {"Ti": 0.96}}}, "changes": {"from": "perovskite CaTiO₃, stress-free", "1000 over the mean static permittivity": {"r²SCAN+rVV10": 4.7, "PBEsol": 5.4, "LDA": 4.5, "methods_agree_on_the_sign": "yes", "note": "In PBEsol this change is only an estimate, since a direction in the cell that it's compared with is too flat to resolve. With a force constant of 0.02 eV/Å² there, 1000 over that cell's permittivity is 0.2, but it could be from 0 to 0.9."}, "the permittivity between fields of ±1 MV/cm along the most polarisable axis": {"r²SCAN+rVV10": -40.0, "PBEsol": -40.0, "LDA": -32.0, "methods_agree_on_the_sign": "yes"}, "the gap, in eV": {"r²SCAN+rVV10": -0.01, "PBEsol": 0.03, "LDA": 0.01, "HSE06": 0.01, "dielectric-dependent hybrid": 0.15, "methods_agree_on_the_sign": "too close to tell"}}, "r²SCAN+rVV10_structure": {"cell_A": [[7.653, -0.001, 0.0], [-0.001, 7.631, 0.086], [0.0, 0.086, 7.618]], "fractional_positions": {"Ca": "0.0043 0.0272 0.0203; 0.0071 0.0162 0.5281; 0.0027 0.5176 0.0266; 0.0024 0.5370 0.5123; 0.4972 0.9710 0.9849; 0.4975 0.9721 0.4601; 0.4961 0.4864 0.9675; 0.4964 0.4797 0.4820", "Ti": "0.2560 0.2516 0.2506; 0.2497 0.7484 0.2458; 0.2506 0.7538 0.7476; 0.7517 0.2489 0.2608; 0.7712 0.2636 0.7553; 0.7504 0.7495 0.2445; 0.7531 0.7598 0.7478", "Ga": "0.2373 0.2558 0.7524", "O": "0.2049 0.2911 0.0026; 0.9958 0.2026 0.2831; 0.2883 0.9997 0.2090; 0.3000 0.2092 0.5001; 0.9975 0.2870 0.6889; 0.2041 0.9990 0.7895; 0.2903 0.7111 0.0005; 0.9991 0.7770 0.2016; 0.2091 0.5004 0.2906; 0.2113 0.7907 0.4970; 0.9982 0.7023 0.7774; 0.2923 0.5051 0.7107; 0.7920 0.2920 0.9964; 0.4993 0.2990 0.2147; 0.7081 0.0004 0.2075; 0.6961 0.2082 0.5023; 0.4986 0.2155 0.7956; 0.7952 0.0023 0.7896; 0.7084 0.7096 0.9992; 0.4995 0.7199 0.2925; 0.7890 0.4990 0.2911; 0.7897 0.7921 0.4977; 0.5009 0.8030 0.7201; 0.7069 0.5004 0.7084", "H": "0.5016 0.1947 0.6700"}}, "notes_on_the_results": {"doubts": ["In r²SCAN+rVV10, PBEsol and the LDA the cell is polar, so its permittivity may be a frozen ferroelectric's, and far from that at room temperature."]}, "run_times": ["a search with the learned potential PET-MAD (41 atoms): 251 s on 16 vCPUs (AMD EPYC).", "PBEsol relaxation in VASP, 4 runs (41 atoms): 221 to 374 s each on 32 vCPUs (AMD EPYC, Intel Xeon).", "PBEsol forces on displaced atoms in VASP, 15 runs (41 atoms): 977 to 1,935 s each on 32 vCPUs (AMD EPYC, Intel Xeon).", "r²SCAN+rVV10 relaxation in VASP, 2 runs (41 atoms): 1,004 to 1,317 s each on 32 vCPUs (AMD EPYC).", "PBEsol permittivity and Born charges by perturbation theory in VASP, 2 runs (41 atoms): 1,765 to 2,723 s each on 32 vCPUs (Intel Xeon).", "r²SCAN+rVV10 forces on displaced atoms in VASP, 7 runs (41 atoms): 1,081 to 1,590 s each on 32 vCPUs (AMD EPYC, Intel Xeon).", "r²SCAN+rVV10 forces on a crystal that slides across the grid in VASP, 2 runs (41 atoms): 642 to 1,679 s each on 16 vCPUs (Intel Xeon).", "r²SCAN+rVV10 relaxation under constant forces in VASP, 6 runs (41 atoms): 778 to 1,743 s each on 32 vCPUs (AMD EPYC).", "r²SCAN+rVV10 levels on a fine mesh in VASP (41 atoms): 900 s on 32 vCPUs (AMD EPYC).", "PBEsol relaxation under constant forces in VASP, 2 runs (41 atoms): 810 to 920 s each on 32 vCPUs (AMD EPYC).", "PBEsol levels on a fine mesh in VASP, 2 runs (41 atoms): 478 to 623 s each on 32 vCPUs (AMD EPYC).", "LDA relaxation in VASP (41 atoms): 517 s on 32 vCPUs (Intel Xeon).", "LDA forces on displaced atoms in VASP, 4 runs (41 atoms): 749 to 2,122 s each on 32 vCPUs (AMD EPYC, Intel Xeon).", "LDA permittivity and Born charges by perturbation theory in VASP (41 atoms): 1,429 s on 32 vCPUs (Intel Xeon).", "LDA relaxation under constant forces in VASP, 2 runs (41 atoms): 326 to 554 s each on 32 vCPUs (AMD EPYC, Intel Xeon).", "LDA levels on a fine mesh in VASP (41 atoms): 611 s on 32 vCPUs (Intel Xeon).", "HSE06 single point in VASP (41 atoms): 863 s on 32 vCPUs (Intel Xeon).", "dielectric-dependent hybrid single point in VASP (41 atoms): 807 s on 32 vCPUs (Intel Xeon)."]}